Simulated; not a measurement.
{"material": "amorphous Zn₀.₉Sc₀.₁O₁.₀₅ on 4H-SiC", "family": "amorphous insulators on GaN and silicon carbide", "design": {"channel": "4H-SiC", "host": "Zn", "guest": "Sc", "share": 0.1, "nitrogen": 0}, "what": "one cell of amorphous Zn₀.₉Sc₀.₁O₁.₀₅", "formula": "Sc6Zn58O67", "method": "Quenched from the melt with the learned potential PET-MAD, which also gave the vibrations, and relaxed with its cell in r²SCAN (our DFT code). The gap with vibrations is from one snapshot, so its difference from the gap at rest is noisy. A gap is at Γ. It passes over one filled level for every 20 anions, and up to as many empty ones that are spread over fewer than ten atoms. The optical permittivity is from r²SCAN in VASP.", "check_against_measurements": {"summary": "Barriers for holes were compared with 18 photoemission values from three groups, mostly of simple oxides on GaN. A change of insulator within one group's values was 0.63 eV off, against 1.03 eV for predicting no change, but among the metal oxides alone it was hardly better than predicting no change. Barriers for electrons failed the same check (1.6 eV off, no better than no change), and oxynitrides, the interface's own dipole and the other properties are unchecked.", "properties": {"barrier for holes": {"bar": "missed, with an error in a change of 0.63 eV, where 0.5 was allowed and predicting no change gives 1.03", "least_change_taken_as_resolved": "0.65 eV"}}, "failed": {"barrier for electrons": "an error in a change of 1.63 eV, against a bar of 0.50 and 1.60 for predicting no change"}}, "known_limit": "Against 12 measured cases on GaN and SiC, ten of this method's conduction edges were within about 0.8 eV, as often high as low. MgO's was about 3 eV too low, and that of an oxide of Al and Ti 1.5 eV too high. So a change in the barrier for electrons between insulators was no better than predicting none.", "caveats": ["By our own rule, a cell is partly crystallised if its cations' strongest Bragg peak is over half a perfect crystal's. Glassy ones have 0.15 to 0.4 of it, and some lie between.", "The hybrid's gaps of these glasses can miss those of real films by about 2 eV either way. Silica's is 9.9 eV against a measured 8.9 (Afanas'ev and Stesmans, 2000), and MgO's barriers on GaN are 2.3 eV for holes and 0.1 for electrons, against a measured 1.2 and 2.8 (Supardan and colleagues, 2019)."], "quench_ps": 15.3, "partly_crystallised": false, "density_g_cm3": 5.093, "optical_permittivity_zz": 4.114, "gap_ev": {"r2scan": 1.589, "hse06": 2.792, "dielectric_dependent_pbe0": 3.452, "dielectric_dependent_pbe0_with_vibrations": 3.322}, "cations": {"Sc": {"anions_around": 5.667, "median_bond_angstrom": 2.113}, "Zn": {"anions_around": 3.897, "median_bond_angstrom": 1.974}}, "largest_force_left_ev_angstrom": 0.07, "structure_from_learned_potential": {"lattice_angstrom": [[11.865, 0.0, 0.0], [0.0, 11.865, 0.0], [0.0, 0.0, 11.865]], "sites_fractional": [["Zn", 0.4009, 0.2981, 0.291], ["Zn", 0.7922, 0.9447, 0.7451], ["Zn", 0.298, 0.7948, 0.5724], ["Zn", 0.1991, 0.0375, 0.9959], ["O", 0.3725, 0.9704, 0.765], ["O", 0.9044, 0.1036, 0.2883], ["O", 0.0636, 0.5498, 0.6918], ["O", 0.1026, 0.1436, 0.4649], ["Zn", 0.7327, 0.5396, 0.6733], ["O", 0.5185, 0.9707, 0.1346], ["Zn", 0.983, 0.1812, 0.1678], ["O", 0.7087, 0.2581, 0.8274], ["O", 0.2078, 0.4045, 0.8273], ["Zn", 0.7546, 0.0583, 0.2608], ["O", 0.8627, 0.0809, 0.8558], ["O", 0.3986, 0.1845, 0.1575], ["Zn", 0.2982, 0.2608, 0.8004], ["Zn", 0.2862, 0.5424, 0.4493], ["Zn", 0.6681, 0.0844, 0.8715], ["O", 0.2551, 0.6508, 0.9174], ["O", 0.7177, 0.4158, 0.363], ["O", 0.2535, 0.408, 0.0539], ["Zn", 0.9738, 0.3973, 0.7164], ["O", 0.1249, 0.7861, 0.1072], ["Zn", 0.5084, 0.6506, 0.1365], ["Zn", 0.095, 0.9302, 0.1914], ["O", 0.4699, 0.7987, 0.5909], ["O", 0.1669, 0.4763, 0.359], ["Zn", 0.6854, 0.0531, 0.5644], ["Zn", 0.4287, 0.9634, 0.92], ["Sc", 0.1215, 0.3298, 0.9566], ["Zn", 0.7059, 0.2869, 0.6567], ["O", 0.2192, 0.1889, 0.9326], ["Zn", 0.1949, 0.4459, 0.6712], ["Zn", 0.7787, 0.6173, 0.3549], ["O", 0.4387, 0.5977, 0.4216], ["Zn", 0.7403, 0.6118, 0.122], ["Zn", 0.023, 0.8241, 0.9783], ["O", 0.9045, 0.5624, 0.4458], ["Zn", 0.5189, 0.4772, 0.7043], ["O", 0.4938, 0.7874, 0.856], ["O", 0.4138, 0.3369, 0.9006], ["Zn", 0.0052, 0.4977, 0.3388], ["Zn", 0.2043, 0.028, 0.4274], ["Zn", 0.8974, 0.7109, 0.7957], ["O", 0.3909, 0.5501, 0.7589], ["O", 0.6458, 0.7237, 0.045], ["Zn", 0.8703, 0.8443, 0.2201], ["O", 0.0491, 0.3207, 0.1143], ["Zn", 0.3412, 0.2637, 0.0306], ["O", 0.7213, 0.9018, 0.2442], ["O", 0.239, 0.2724, 0.3066], ["O", 0.7786, 0.4564, 0.0692], ["Zn", 0.5511, 0.6736, 0.5324], ["O", 0.5051, 0.1114, 0.9257], ["Zn", 0.6236, 0.7908, 0.3166], ["Zn", 0.4174, 0.3057, 0.5668], ["Zn", 0.3665, 0.7135, 0.3328], ["Zn", 0.6505, 0.2556, 0.3951], ["Zn", 0.535, 0.253, 0.8388], ["O", 0.973, 0.3511, 0.8738], ["Zn", 0.9385, 0.1773, 0.4245], ["O", 0.3081, 0.1999, 0.6524], ["O", 0.6512, 0.5272, 0.8238], ["O", 0.4705, 0.8454, 0.3357], ["Zn", 0.5793, 0.6548, 0.905], ["O", 0.6944, 0.7297, 0.4514], ["O", 0.8208, 0.6743, 0.6647], ["O", 0.6079, 0.3017, 0.0346], ["Zn", 0.0923, 0.7687, 0.4167], ["Zn", 0.2148, 0.922, 0.7608], ["O", 0.6036, 0.5268, 0.5705], ["O", 0.3161, 0.9227, 0.0294], ["Zn", 0.9354, 0.4372, 0.0935], ["O", 0.1207, 0.936, 0.8984], ["Sc", 0.5567, 0.1293, 0.0948], ["O", 0.9976, 0.6806, 0.9084], ["Zn", 0.8558, 0.0414, 0.0255], ["O", 0.8553, 0.6775, 0.2156], ["O", 0.819, 0.9557, 0.573], ["O", 0.9263, 0.8707, 0.7707], ["O", 0.5277, 0.0571, 0.5347], ["O", 0.825, 0.4048, 0.641], ["O", 0.8518, 0.2067, 0.0639], ["O", 0.2856, 0.4085, 0.5422], ["Zn", 0.7374, 0.2986, 0.1426], ["O", 0.6222, 0.6228, 0.2585], ["Zn", 0.2412, 0.1374, 0.2188], ["O", 0.0362, 0.5283, 0.1817], ["Zn", 0.9687, 0.6225, 0.5841], ["Zn", 0.1744, 0.4129, 0.199], ["Zn", 0.5196, 0.8831, 0.7238], ["O", 0.5395, 0.3122, 0.6817], ["O", 0.0959, 0.0207, 0.6839], ["Sc", 0.3816, 0.9075, 0.1923], ["O", 0.2532, 0.9811, 0.2805], ["O", 0.2258, 0.7635, 0.715], ["O", 0.9291, 0.9135, 0.0809], ["O", 0.4977, 0.3155, 0.4245], ["O", 0.6945, 0.0284, 0.0241], ["Zn", 0.3635, 0.7087, 0.7932], ["Zn", 0.9873, 0.9206, 0.6155], ["Sc", 0.5575, 0.4822, 0.3681], ["O", 0.4679, 0.4354, 0.2323], ["Zn", 0.5088, 0.417, 0.0816], ["O", 0.9858, 0.7812, 0.5359], ["Sc", 0.1451, 0.3239, 0.4487], ["Zn", 0.003, 0.015, 0.8252], ["Zn", 0.127, 0.6541, 0.8094], ["O", 0.2379, 0.7118, 0.4415], ["O", 0.0167, 0.8324, 0.2965], ["O", 0.6568, 0.186, 0.2409], ["Zn", 0.6927, 0.4073, 0.9255], ["Zn", 0.65, 0.8814, 0.0842], ["Zn", 0.8605, 0.2413, 0.8987], ["O", 0.6434, 0.9917, 0.7379], ["Zn", 0.8382, 0.4027, 0.4749], ["O", 0.3023, 0.9568, 0.5291], ["Zn", 0.8094, 0.7947, 0.5414], ["Zn", 0.0241, 0.6865, 0.1815], ["Zn", 0.2657, 0.7546, 0.0378], ["O", 0.3709, 0.7334, 0.169], ["Sc", 0.3337, 0.4976, 0.9144], ["Zn", 0.4641, 0.9266, 0.4708], ["O", 0.7508, 0.2008, 0.5163], ["O", 0.9758, 0.3375, 0.4022], ["Zn", 0.3941, 0.0635, 0.6324], ["Zn", 0.1389, 0.1657, 0.6313], ["O", 0.0849, 0.3181, 0.6217], ["O", 0.4773, 0.5554, 0.0052], ["O", 0.1135, 0.082, 0.1315]]}, "structure_after_r2scan": {"lattice_angstrom": [[11.951, -0.118, 0.049], [-0.118, 11.694, -0.032], [0.049, -0.032, 11.977]], "sites_fractional": [["Zn", 0.3969, 0.2995, 0.289], ["Zn", 0.7946, 0.95, 0.7423], ["Zn", 0.3004, 0.7927, 0.5733], ["Zn", 0.202, 0.0337, 0.9956], ["O", 0.3732, 0.9709, 0.7647], ["O", 0.906, 0.094, 0.2772], ["O", 0.0649, 0.5504, 0.6907], ["O", 0.1125, 0.14, 0.4632], ["Zn", 0.732, 0.5399, 0.6712], ["O", 0.5216, 0.9729, 0.1413], ["Zn", 0.9826, 0.1769, 0.1553], ["O", 0.7068, 0.2584, 0.8284], ["O", 0.2094, 0.4047, 0.8264], ["Zn", 0.7506, 0.0632, 0.2576], ["O", 0.8662, 0.0782, 0.8563], ["O", 0.3954, 0.1833, 0.1551], ["Zn", 0.2992, 0.2599, 0.8007], ["Zn", 0.2851, 0.5448, 0.4513], ["Zn", 0.6666, 0.0838, 0.8736], ["O", 0.2538, 0.6526, 0.9182], ["O", 0.7176, 0.4296, 0.3685], ["O", 0.2507, 0.4088, 0.0528], ["Zn", 0.9727, 0.3967, 0.7144], ["O", 0.1219, 0.784, 0.109], ["Zn", 0.5054, 0.6535, 0.1341], ["Zn", 0.0967, 0.9292, 0.1926], ["O", 0.4711, 0.7987, 0.5911], ["O", 0.1679, 0.4772, 0.3584], ["Zn", 0.6868, 0.0575, 0.5669], ["Zn", 0.4301, 0.9569, 0.9175], ["Sc", 0.1197, 0.3289, 0.9529], ["Zn", 0.6994, 0.2903, 0.6606], ["O", 0.2168, 0.1873, 0.9311], ["Zn", 0.1942, 0.4451, 0.6721], ["Zn", 0.7808, 0.6032, 0.3616], ["O", 0.4386, 0.5986, 0.4222], ["Zn", 0.7376, 0.6147, 0.1269], ["Zn", 0.022, 0.8188, 0.982], ["O", 0.9096, 0.5558, 0.4509], ["Zn", 0.5191, 0.4794, 0.712], ["O", 0.4946, 0.7929, 0.8571], ["O", 0.4117, 0.3352, 0.9032], ["Zn", 0.0065, 0.4948, 0.3416], ["Zn", 0.212, 0.0221, 0.4279], ["Zn", 0.8981, 0.7093, 0.7946], ["O", 0.3921, 0.5532, 0.7631], ["O", 0.6467, 0.7245, 0.0443], ["Zn", 0.8699, 0.8471, 0.2266], ["O", 0.0478, 0.3222, 0.1097], ["Zn", 0.3356, 0.2633, 0.0317], ["O", 0.7216, 0.9028, 0.2455], ["O", 0.2364, 0.2739, 0.3041], ["O", 0.7813, 0.4589, 0.0686], ["Zn", 0.5516, 0.6727, 0.5344], ["O", 0.5057, 0.1085, 0.9278], ["Zn", 0.6254, 0.7872, 0.3174], ["Zn", 0.4183, 0.3105, 0.5672], ["Zn", 0.3679, 0.7131, 0.3323], ["Zn", 0.6438, 0.2594, 0.3957], ["Zn", 0.5323, 0.2511, 0.8407], ["O", 0.9745, 0.3494, 0.8699], ["Zn", 0.965, 0.1668, 0.401], ["O", 0.3076, 0.2013, 0.6525], ["O", 0.6524, 0.53, 0.8253], ["O", 0.4728, 0.8462, 0.3351], ["Zn", 0.5795, 0.6584, 0.9051], ["O", 0.6961, 0.7237, 0.4494], ["O", 0.8222, 0.6755, 0.6635], ["O", 0.6082, 0.3036, 0.0337], ["Zn", 0.0942, 0.7698, 0.417], ["Zn", 0.2152, 0.9233, 0.7604], ["O", 0.6001, 0.5264, 0.5767], ["O", 0.3192, 0.9226, 0.0319], ["Zn", 0.9358, 0.4389, 0.0944], ["O", 0.1219, 0.9308, 0.8987], ["Sc", 0.5539, 0.132, 0.0943], ["O", 0.9962, 0.6764, 0.9056], ["Zn", 0.8533, 0.0348, 0.022], ["O", 0.8519, 0.6755, 0.2243], ["O", 0.8193, 0.9581, 0.5721], ["O", 0.9243, 0.8705, 0.7675], ["O", 0.5294, 0.0578, 0.5381], ["O", 0.8248, 0.4048, 0.6436], ["O", 0.8508, 0.2057, 0.0606], ["O", 0.2852, 0.4102, 0.543], ["Zn", 0.7384, 0.2998, 0.1367], ["O", 0.6148, 0.6245, 0.2533], ["Zn", 0.2383, 0.137, 0.2185], ["O", 0.0355, 0.5282, 0.186], ["Zn", 0.9696, 0.6229, 0.5859], ["Zn", 0.1728, 0.4161, 0.1975], ["Zn", 0.5211, 0.886, 0.7209], ["O", 0.5342, 0.3118, 0.6861], ["O", 0.0969, 0.0202, 0.6859], ["Sc", 0.3829, 0.9091, 0.1937], ["O", 0.2521, 0.9799, 0.2789], ["O", 0.2287, 0.7624, 0.7151], ["O", 0.9248, 0.9078, 0.0803], ["O", 0.4928, 0.318, 0.4215], ["O", 0.693, 0.0297, 0.0236], ["Zn", 0.363, 0.713, 0.7956], ["Zn", 0.9862, 0.9231, 0.6146], ["Sc", 0.5544, 0.4865, 0.3625], ["O", 0.4672, 0.4356, 0.2284], ["Zn", 0.5081, 0.4177, 0.0791], ["O", 0.9866, 0.7829, 0.5338], ["Sc", 0.1483, 0.3257, 0.4493], ["Zn", 0.0055, 0.01, 0.8284], ["Zn", 0.1278, 0.6543, 0.8097], ["O", 0.2388, 0.7131, 0.4409], ["O", 0.0166, 0.8339, 0.2992], ["O", 0.6578, 0.1925, 0.2407], ["Zn", 0.6942, 0.4103, 0.9253], ["Zn", 0.6497, 0.8825, 0.0879], ["Zn", 0.8591, 0.2407, 0.8968], ["O", 0.6459, 0.9946, 0.7375], ["Zn", 0.8384, 0.3896, 0.4781], ["O", 0.3077, 0.9561, 0.5292], ["Zn", 0.8101, 0.7936, 0.5387], ["Zn", 0.0189, 0.6878, 0.19], ["Zn", 0.2629, 0.7537, 0.0416], ["O", 0.3683, 0.7326, 0.17], ["Sc", 0.3331, 0.4994, 0.9161], ["Zn", 0.468, 0.9268, 0.4698], ["O", 0.7368, 0.2123, 0.5183], ["O", 0.9778, 0.3316, 0.4021], ["Zn", 0.3954, 0.0658, 0.6334], ["Zn", 0.1396, 0.1657, 0.6306], ["O", 0.0842, 0.3173, 0.619], ["O", 0.4759, 0.5569, 0.0038], ["O", 0.1145, 0.0802, 0.1289]]}, "run_times": ["r²SCAN and HSE06 on the channel's crystal in our DFT code (8 atoms): 8 s on 16 vCPUs (Intel Xeon).", "melt, quench and vibrations of the glass with PET-MAD, 6 runs (131 atoms): 2,087 to 3,070 s each on 4 vCPUs (AMD EPYC).", "r²SCAN relaxation of the glass in our DFT code, 6 runs (131 atoms): 145 to 1,230 s each on 16 vCPUs (AMD EPYC, Intel Xeon).", "levels of the glass in our DFT code, once with HSE06 and twice with dielectric-dependent PBE0, 6 runs (131 atoms): 496 to 3,375 s each on 16 vCPUs (AMD EPYC, Intel Xeon).", "melt and quench of the insulator on the channel with PET-MAD, 10 runs (307 atoms): 758 to 4,069 s each on 16 vCPUs (AMD EPYC, Intel Xeon).", "r²SCAN relaxation of the stack in our DFT code, 10 runs (403 atoms): 287 to 671 s each on 16 vCPUs (AMD EPYC, Intel Xeon)."]}